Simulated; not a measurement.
{"formula": "Hg7P4Br6", "space_group": "P2_1/c", "property": "refractive index and optical absorption", "method": {"name": "r²SCAN+rVV10 by independent particles, moved to HSE06's gap, without excitons, local fields, phonons or spin–orbit coupling", "program": "dft", "known_error": "In our tests on 54 crystals with direct gaps over 1.2 eV, it missed the refractive index measured below the gap by 3% on average, while Abbe numbers were about a quarter too high, and absorption near the edge was often only half the measured."}, "notes": ["Local fields, which are strong in a molecule or a molecular ion, would lower the index most along its bonds, and can halve the birefringence. If p, d or f levels of Hg form a band edge, spin–orbit coupling mixes them, which can brighten a weak or forbidden transition, though not one that parity forbids, and can shrink the spread between polarisations.", "The onsets share the error of HSE06's gap. In our tests on 150 semiconductors to which it gave 1 to 4 eV, HSE06 missed the measured gap by 0.3 eV on average, and was up to about 1 eV too narrow in ionic ones.", "Coordinates of k are in the reciprocal axes of the conventional cell.", "The remaining notes are on the crystal's structure and ground state.", "The gap in r²SCAN+rVV10 is typically 20 to 30% too narrow, by our tests."], "structure": {"cell": {"a": 6.066, "b": 19.859, "c": 7.593, "beta": 104.43}, "sites": [["Hg", "2a", 0, 0, 0], ["Hg", "4e", 0.0897, 0.2347, 0.1842], ["Hg", "4e", 0.226, 0.5853, 0.9883], ["Hg", "4e", 0.4939, 0.6373, 0.5812], ["P", "4e", 0.1244, 0.1775, 0.9115], ["P", "4e", 0.1452, 0.6021, 0.6633], ["Br", "4e", 0.1863, 0.11, 0.4197], ["Br", "4e", 0.3613, 0.712, 0.1999], ["Br", "4e", 0.4012, 0.5194, 0.2803]], "relaxed_in": "r²SCAN+rVV10", "starting_structure": "a calculated one from the Materials Project"}, "values": {"refractive_index_at_long_wavelengths": 2.64, "electronic_permittivity": 6.97, "refractive_index_at_589_nm": 2.9, "refractive_index_at_589_nm_by_polarisation": {"along b": 2.84, "at 39° from c": 2.87, "at 25° from a": 2.99}, "birefringence_at_long_wavelengths": 0.089, "birefringence_at_589_nm": 0.147, "abbe_number": null, "onset_of_direct_absorption_at_1_per_μm_eV": 2.68, "onset_above_band_gap_eV": 0.27, "onset_of_direct_absorption_at_10_per_μm_eV": 3.06, "direct_absorption_at_589_nm_per_μm": 0, "efficiency_of_an_ideal_solar_cell_0.5_μm_thick_by_direct_absorption_percent": 8.2}, "ground_state": {"method": "r²SCAN+rVV10", "program": "dft", "energy_above_hull_meV_per_atom": 0, "magnetic_order": "none"}, "notes_on_the_results": {"notes": ["Every transition is moved up by 0.55 eV, which makes the least direct gap 2.58 eV, as in HSE06. The band gap in HSE06 is 2.41 eV, and without phonons nothing is absorbed between the two.", "The transition across r²SCAN+rVV10's least direct gap, at a point near k = (0.28, 0, −0.03), is weak: its Kane energy 2|p|²/m is 0.01 eV, as a mean over polarisations. The first transition at that point whose mean Kane energy is 1 eV or more lies 0.54 eV higher.", "Some polarisation reaches 1 per μm at 2.67 eV, and at 2.83 eV all of them do, a spread of 0.16 eV. The first polarisation lies at 3° from c and the last along b, 90° apart.", "Up to 10 eV, the mean ε₂, smoothed by 0.1 eV, has peaks of 9.0 at 3.7 eV and 9.7 at 4.8 eV.", "The mean index rises by 0.2892 from 656 to 486 nm, for an Abbe number of 6.6, which doesn't count, since the crystal absorbs at or near those wavelengths.", "Sunlight (AM1.5G) offers 7.4 mA/cm² above the band gap of 2.41 eV, of which a film 500 nm thick on a mirror, with no reflection at its front, absorbs 4.3 by direct transitions. With only the radiative loss of a perfect absorber with that gap, a film's efficiency would be 8.2%."]}, "run_times": {"this_property": ["HSE06 single point with band energies (34 atoms, 10 k-points, bands at 9 k-points): 58 s on 32 vCPUs (AMD EPYC).", "r²SCAN+rVV10 single point with independent-particle optics (34 atoms, 20 k-points, 361 bands, k·p interpolation between the k-points): 97 s on 16 vCPUs (AMD EPYC).", "r²SCAN+rVV10 single point with independent-particle optics (34 atoms, 20 k-points, 1 k-point for the optics, 60 empty bands): 46 s on 16 vCPUs (AMD EPYC).", "Together these used 69 vCPU-minutes."]}}